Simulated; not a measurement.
{"conductor": "TiSi2 (C54)", "space_group": "Fddd (70)", "shape": "a free-standing wire along [001]", "atoms_in_the_bare_cut's_repeat": "Ti16Si32", "nominal_diameter_nm_at_r²SCAN's_lattice": 1.0, "series": ["The wires of TiSi2 (C54) along [001]"], "about": "The ballistic conductance counts the channels that are open along the current, with the atoms at rest. It's the most that this perfect periodic structure could pass, with ideal contacts, and isn't a resistivity: a real line conducts far less once it's longer than a mean free path, and roughness can scatter its surface's states most.", "method": "Plane-wave PAW DFT in VASP, in r²SCAN, PBEsol and RPBE, at 450 eV, with the datasets Si and Ti_pv, about 11 Å of vacuum and no dipole correction. The structure is r²SCAN's, and in PBEsol and RPBE it's scaled evenly to that method's own bulk volume, without being relaxed again. The self-consistent run, which gives the work function, has a Gaussian smearing of 0.06 eV, and k-points that span 60 Å or more. In its fixed potential we took the bands and their slopes at 24 k-points in r²SCAN, on a mesh that is 3 times as fine near the Fermi level. Our own script then continued each level linearly across its cell of that mesh, found the chemical potential at 300 K, and averaged the number of open channels over the electrons' energies. The bulk's values are calculated likewise, along the same direction. The nominal diameter and cross-section are those of a cylinder that holds the conductor's atoms at the bulk's mean volume for an atom. The excess energy is at 0 K, over as much of the bulk crystal as its atoms make. 1 fΩ m² is 10⁻¹⁵ Ω m², and one quantum is 77.5 µS.", "structure_found_by": "Of the round cuts of about this diameter through the crystal, we took the one that breaks the fewest bonds for its girth and keeps near the formula, by a count of bonds and not by DFT. It keeps r²SCAN's bulk lattice along its axis, in the shortest repeat. PBEsol relaxed all its atoms, both as cut and from a shaken start with no symmetry. The shaken one ended no lower, to within 13 meV, so r²SCAN then relaxed the other. Longer repeats and other packings weren't searched, so it needn't be the lowest form, and a real wire might reconstruct or break up. r²SCAN's relaxation has 0.1 eV of smearing, and k-points that span 40 Å or more. With those it also tried a start with parallel moments and one with mixed signs. The cell is 0.041 eV lower with moments, so it was relaxed again with them, and the other methods start from those. Each method's final run also started from larger moments, whose state is taken, with no further relaxation, if it's over 3 meV lower. Another magnetic order may be lower still.", "tests": "Our sums gave free electrons' exact conductance within 1% in one, two and three dimensions, but they can miscount at a node or a small gap, usually upwards, unless the mesh there is very fine. Several metals' bulk conductances are within about 1% of those that a second code, our DFT code, gave by another method, and CoSi's and CuAl2's within 3%. A finer mesh moved most tested bulks' by at most about 1%. In six wires, of Cu, Ru, Mo, NiAl, CoSi and NbAs, a cutoff of 600 eV, 5 Å more vacuum or denser k-points in the self-consistent run moved r²SCAN's conductance by at most 1.3%, its excess energy by 0.2% and its work function by 0.09 eV (2%). Two other settings matter more. ", "lab_check": "The conductance hasn't been checked against measurements. The work functions missed our check, on 24 clean faces of ten elements, in films of 1.5 nm or more, against Derry, Kern and Worth's recommended values (as arXiv:1902.07811 quotes them). On average r²SCAN's were 0.28 eV (5.9%) off, PBEsol's 0.20 eV (4.2%) and RPBE's 0.41 eV (8.7%), mostly too low, where our mark was 5%. Their changes between faces were 38 to 43% off, against a mark of 35%, though about 89% had the right sign.", "doubts": ["Some of these results are doubtful; see the notes after them."], "results": {"r²SCAN": {"ballistic_conductance_along": {"[001]": {"in_quanta_of_2e2_over_h": 2.2, "per_area_of_the_cross_section_per_fOhm_m2": 0.216, "the_bulk's_per_fOhm_m2": 0.535, "over_the_bulk's": 0.405, "quanta_with_the_chemical_potential_shifted_by_eV": {"-0.2": 1.56, "-0.1": 1.44, "+0.1": 2.36, "+0.2": 2.29}, "percent_in_the_up_spin": 56, "conductivity_over_the_bulk's_if_all_states_had_one_lifetime": 0.117}}, "density_of_states_at_the_chemical_potential_per_eV_and_atom_of_the_conductor": 0.396, "the_bulk's_density_of_states": 0.356, "work_function_eV": 4.15, "excess_energy_eV_per_atom": 0.665, "excess_energy_per_nominal_surface_J_m2": 1.91, "moments_in_the_atoms'_spheres_muB": {"least": -0.03, "most": 0.55, "sum": 2.15}}, "PBEsol": {"lengths_scaled_by": 0.9958, "ballistic_conductance_along": {"[001]": {"in_quanta_of_2e2_over_h": 1.58, "per_area_of_the_cross_section_per_fOhm_m2": 0.157, "the_bulk's_per_fOhm_m2": 0.539, "over_the_bulk's": 0.291, "quanta_with_the_chemical_potential_shifted_by_eV": {"-0.2": 2.31, "-0.1": 2.01, "+0.1": 2.22, "+0.2": 2.25}, "percent_in_the_up_spin": 44, "conductivity_over_the_bulk's_if_all_states_had_one_lifetime": 0.0511}}, "density_of_states_at_the_chemical_potential_per_eV_and_atom_of_the_conductor": 0.613, "the_bulk's_density_of_states": 0.38, "work_function_eV": 4.17, "excess_energy_eV_per_atom": 0.75, "excess_energy_per_nominal_surface_J_m2": 2.17, "moments_in_the_atoms'_spheres_muB": {"least": 0.0, "most": 0.2, "sum": 1.05}}, "RPBE": {"lengths_scaled_by": 1.0101, "ballistic_conductance_along": {"[001]": {"in_quanta_of_2e2_over_h": 1.73, "per_area_of_the_cross_section_per_fOhm_m2": 0.167, "the_bulk's_per_fOhm_m2": 0.528, "over_the_bulk's": 0.316, "quanta_with_the_chemical_potential_shifted_by_eV": {"-0.2": 2.3, "-0.1": 1.84, "+0.1": 2.43, "+0.2": 2.22}, "percent_in_the_up_spin": 42, "conductivity_over_the_bulk's_if_all_states_had_one_lifetime": 0.071}}, "density_of_states_at_the_chemical_potential_per_eV_and_atom_of_the_conductor": 0.497, "the_bulk's_density_of_states": 0.397, "work_function_eV": 4.04, "excess_energy_eV_per_atom": 0.592, "excess_energy_per_nominal_surface_J_m2": 1.66, "moments_in_the_atoms'_spheres_muB": {"least": -0.01, "most": 0.32, "sum": 1.55}}}, "agreement_on_the_conductance_per_area": {"[001]": {"range_across_methods_as_percent_of_their_mean": 33, "it_is": "below the bulk's in every method"}}, "inside_the_wire": {"about": "In r²SCAN. The shares of the conductance along [001] weigh each state by its projections on the atoms' spheres, which favour d orbitals.", "a_bond_joins_atoms_of_the_ideal_cut_within_A": 3.06, "percent_of_the_bulk's_bonds_lost": 27, "mean_change_in_a_bond's_length_percent": 1.0, "widest_distance_across_between_nuclei_A": 9.4, "percent_of_atoms_that_lost_a_bond": 75, "percent_of_the_conductance_on_those": 81}, "structure_in_r²SCAN": {"repeat_A": [[8.5245, 0.0, 0.0]], "currents'_directions": {"[001]": [1.0, 0.0, 0.0]}, "atoms_A": [["Ti", 4.263, 4.786, 8.299], ["Si", 2.131, 4.718, 9.894], ["Si", 6.394, 6.208, 9.024], ["Si", 0.032, 3.751, 9.167], ["Si", -0.03, 6.055, 7.824], ["Ti", 0.001, 6.102, 10.548], ["Si", 6.563, 3.854, 7.926], ["Si", 1.962, 4.921, 7.303], ["Ti", 6.41, 3.697, 10.523], ["Ti", 2.115, 7.26, 8.446], ["Si", 4.283, 7.045, 9.704], ["Si", 4.243, 4.898, 10.957], ["Ti", 2.049, 2.505, 8.427], ["Ti", 6.475, 6.024, 6.377], ["Si", 4.214, 2.407, 9.774], ["Si", 4.31, 7.243, 6.956], ["Ti", 0.0, 3.7, 6.431], ["Si", 6.347, 6.034, 11.808], ["Si", 2.179, 7.225, 11.117], ["Si", 4.65, 4.491, 5.439], ["Si", 3.872, 2.447, 6.629], ["Si", 0.098, 3.636, 11.898], ["Si", -0.097, 8.487, 9.068], ["Si", 2.087, 2.371, 11.182], ["Si", 6.438, 8.487, 7.616], ["Ti", 6.252, 8.44, 10.362], ["Ti", 2.273, 4.786, 12.496], ["Si", 6.246, 1.519, 8.62], ["Si", 2.277, 6.678, 5.615], ["Si", -0.068, 1.342, 7.524], ["Si", 0.067, 5.815, 4.919], ["Ti", 0.161, 8.136, 6.311], ["Ti", -0.161, 1.409, 10.232], ["Ti", 4.265, 7.201, 12.441], ["Si", 6.806, 4.178, 4.493], ["Si", 1.718, 1.778, 5.89], ["Si", 0.914, 6.785, 13.088], ["Si", -0.924, 7.968, 12.4], ["Ti", 4.074, 9.454, 8.318], ["Ti", 4.451, 2.504, 12.368], ["Si", 7.018, 2.07, 12.565], ["Si", 1.508, 9.839, 8.036], ["Ti", 2.255, 4.127, 4.971], ["Ti", 6.267, 2.221, 6.082], ["Si", 5.867, 0.932, 10.887], ["Si", 2.659, 8.94, 6.22], ["Si", 4.791, 4.819, 13.283], ["Si", 3.734, 9.106, 10.783]], "their_moments_muB": [-0.03, 0.0, 0.0, 0.0, 0.0, 0.03, 0.0, 0.0, 0.07, 0.07, 0.0, 0.0, 0.03, 0.03, 0.0, 0.0, 0.07, 0.0, 0.0, 0.0, 0.0, 0.0, 0.0, -0.02, -0.02, 0.06, 0.06, -0.01, -0.01, 0.01, 0.01, 0.3, 0.3, 0.06, 0.0, 0.0, 0.0, 0.0, 0.53, 0.53, -0.01, -0.01, 0.02, 0.02, -0.01, -0.01, 0.0, 0.0]}, "notes_on_the_results": {"doubts": ["An atom moved by 1.8 Å from the ideal cut, so this has partly rebuilt itself, and may no longer have the named faces or the crystal's packing.", "It has moments in r²SCAN, unlike the bulk in these runs. r²SCAN tends to overestimate a metal's moments, so they may be too large or spurious.", "The methods differ by over half on the largest moment, which is part of their spread."]}, "run_times": ["r²SCAN relaxation of a bulk crystal, in VASP, 2 runs (6 atoms): 101 to 345 s each on 16 vCPUs (AMD EPYC).", "r²SCAN bands of a bulk crystal, in VASP (6 atoms): 865 s on 32 vCPUs (AMD EPYC).", "PBEsol relaxation of a bulk crystal, in VASP, 2 runs (6 atoms): 52 to 232 s each on 16 vCPUs (AMD EPYC).", "PBEsol bands of a bulk crystal, in VASP (6 atoms): 338 s on 32 vCPUs (Intel Xeon).", "RPBE relaxation of a bulk crystal, in VASP, 2 runs (6 atoms): 48 to 154 s each on 16 vCPUs (AMD EPYC).", "RPBE bands of a bulk crystal, in VASP (6 atoms): 447 s on 32 vCPUs (AMD EPYC).", "PBEsol relaxation of a wire, in VASP, which ended unfinished, 5 runs (48 atoms): 2,236 to 4,070 s each on 32 vCPUs (AMD EPYC).", "PBEsol relaxation of a wire, in VASP, 2 runs (48 atoms): 1,125 to 2,105 s each on 32 vCPUs (AMD EPYC).", "r²SCAN relaxation of a wire, in VASP, which ended unfinished, 3 runs (48 atoms): 2,610 to 7,909 s each on 32 vCPUs (AMD EPYC).", "r²SCAN relaxation of a wire, in VASP, 2 runs (48 atoms): 1,024 to 1,169 s each on 32 vCPUs (AMD EPYC).", "r²SCAN single point of a wire, in VASP, 3 runs (48 atoms): 1,321 to 2,366 s each on 32 vCPUs (AMD EPYC, Intel Xeon).", "r²SCAN bands of a wire, in VASP (48 atoms): 6,735 s on 32 vCPUs (Intel Xeon).", "r²SCAN single point of a bulk crystal, in VASP (6 atoms): 246 s on 16 vCPUs (AMD EPYC).", "PBEsol bands of a wire, in VASP (48 atoms): 4,288 s on 32 vCPUs (Intel Xeon).", "PBEsol single point of a wire, in VASP (48 atoms): 1,250 s on 32 vCPUs (Intel Xeon).", "PBEsol single point of a bulk crystal, in VASP (6 atoms): 88 s on 16 vCPUs (Intel Xeon).", "RPBE bands of a wire, in VASP (48 atoms): 4,356 s on 32 vCPUs (AMD EPYC).", "RPBE single point of a wire, in VASP (48 atoms): 1,450 s on 32 vCPUs (AMD EPYC).", "RPBE single point of a bulk crystal, in VASP (6 atoms): 115 s on 16 vCPUs (AMD EPYC)."]}